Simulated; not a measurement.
{"material": "amorphous AlGaO₃ on InGaAs₂", "family": "amorphous insulators on silicon, germanium and other cubic channels", "design": {"channel": "InGaAs2", "host": "Ga", "guest": "Al", "share": 0.5, "nitrogen": 0}, "what": "one cell of amorphous AlGaO₃", "formula": "Al25Ga25O75", "method": "Quenched from the melt with the learned potential PET-MAD, which also gave the vibrations, and relaxed with its cell in r²SCAN (our DFT code). The gap with vibrations is from one snapshot, so its difference from the gap at rest is noisy. A gap is at Γ. It passes over one filled level for every 20 anions, and up to as many empty ones that are spread over fewer than ten atoms. The optical permittivity is from r²SCAN in VASP.", "check_against_measurements": {"summary": "This method failed its check, against internal photoemission from one group on 12 channels and photoemission from seven groups on silicon. Between channels, a change in the insulator's conduction edge over the channel's valence edge was 0.68 eV off (root mean square), where 0.5 was allowed and predicting no change gives 0.70. A change of insulator was 0.69 eV off for electrons, against 0.64, and 0.87 for holes, against 0.92. Without silica, both were about twice as far off as predicting no change. Against internal photoemission, the conduction edges of insulators other than silica lay 0.5 eV too low on silicon, on average, and 0.5 eV too high on germanium. Barriers for holes were 0.7 eV too high on average, and Al₂O₃'s and HfO₂'s on silicon 0.9 to 2.3 eV too high. Nine of the alloy channels weren't compared, SiGe among them. The channel's gap, which the barrier for electrons subtracts, is unchecked, as are the density, the permittivity and the bonds.", "properties": {}}, "caveats": ["By our own rule, a cell is partly crystallised if its cations' strongest Bragg peak is over half a perfect crystal's. Glassy ones have 0.15 to 0.4 of it, and some lie between.", "The hybrid's gaps of these glasses can miss those of real films by about 2 eV either way. Silica's is 9.9 eV against a measured 8.9 (Afanas'ev and Stesmans, 2000)."], "quench_ps": 15.0, "partly_crystallised": false, "density_g_cm3": 4.082, "optical_permittivity_zz": 3.074, "gap_ev": {"r2scan": 3.266, "hse06": 4.392, "dielectric_dependent_pbe0": 5.903, "dielectric_dependent_pbe0_with_vibrations": 5.781}, "cations": {"Al": {"anions_around": 4.48, "median_bond_angstrom": 1.799}, "Ga": {"anions_around": 4.48, "median_bond_angstrom": 1.884}}, "largest_force_left_ev_angstrom": 0.025, "structure_from_learned_potential": {"lattice_angstrom": [[11.404, 0.0, 0.0], [0.0, 11.404, 0.0], [0.0, 0.0, 11.404]], "sites_fractional": [["O", 0.0135, 0.8452, 0.7286], ["O", 0.8997, 0.6965, 0.5834], ["O", 0.669, 0.6753, 0.727], ["O", 0.8781, 0.0134, 0.3154], ["Al", 0.3802, 0.4475, 0.7955], ["O", 0.4002, 0.1857, 0.6338], ["Al", 0.9054, 0.1648, 0.2931], ["O", 0.0952, 0.1053, 0.1916], ["Al", 0.8141, 0.6953, 0.1402], ["O", 0.4189, 0.7424, 0.7063], ["O", 0.1934, 0.1419, 0.5034], ["O", 0.8739, 0.4574, 0.0339], ["Ga", 0.7126, 0.0273, 0.3346], ["O", 0.878, 0.7621, 0.3412], ["Al", 0.6523, 0.3076, 0.2863], ["O", 0.1069, 0.5959, 0.6523], ["Al", 0.6809, 0.7302, 0.8724], ["Al", 0.1575, 0.8666, 0.7988], ["Al", 0.2973, 0.9916, 0.9417], ["Al", 0.2455, 0.2501, 0.6044], ["Ga", 0.0187, 0.1808, 0.5531], ["Ga", 0.522, 0.6363, 0.6493], ["Ga", 0.743, 0.0237, 0.8159], ["Ga", 0.2537, 0.363, 0.1866], ["O", 0.2796, 0.967, 0.0985], ["Al", 0.4407, 0.4866, 0.0235], ["Ga", 0.9148, 0.9436, 0.6563], ["O", 0.058, 0.8503, 0.1971], ["Al", 0.7962, 0.6199, 0.6626], ["O", 0.085, 0.3657, 0.1693], ["O", 0.5196, 0.2389, 0.3504], ["Al", 0.4308, 0.8685, 0.3906], ["O", 0.9836, 0.3991, 0.7456], ["O", 0.5926, 0.5157, 0.0167], ["Ga", 0.1935, 0.62, 0.9461], ["O", 0.656, 0.0687, 0.4866], ["Ga", 0.8337, 0.3559, 0.7017], ["Al", 0.6505, 0.9216, 0.5391], ["O", 0.5036, 0.8866, 0.5294], ["O", 0.7311, 0.0748, 0.9715], ["O", 0.2904, 0.8451, 0.8792], ["O", 0.9042, 0.0562, 0.7811], ["Ga", 0.9179, 0.483, 0.8782], ["Ga", 0.7003, 0.9235, 0.0522], ["O", 0.4694, 0.4925, 0.6837], ["O", 0.3002, 0.6112, 0.4833], ["O", 0.8273, 0.8526, 0.129], ["O", 0.0877, 0.809, 0.4886], ["O", 0.1405, 0.0057, 0.88], ["O", 0.7737, 0.39, 0.8488], ["O", 0.8537, 0.2282, 0.6061], ["Al", 0.1558, 0.147, 0.3467], ["Ga", 0.4742, 0.2697, 0.5084], ["O", 0.6692, 0.4389, 0.3542], ["O", 0.2354, 0.3816, 0.754], ["O", 0.8881, 0.6183, 0.7927], ["O", 0.4619, 0.9482, 0.738], ["O", 0.1638, 0.606, 0.1044], ["O", 0.0001, 0.0192, 0.546], ["Ga", 0.1583, 0.9552, 0.5153], ["O", 0.683, 0.6539, 0.2152], ["Ga", 0.7159, 0.4202, 0.0085], ["Al", 0.4436, 0.8312, 0.8523], ["Ga", 0.6361, 0.7094, 0.3575], ["O", 0.6795, 0.8665, 0.3954], ["Ga", 0.152, 0.3362, 0.8923], ["O", 0.3393, 0.3475, 0.5103], ["O", 0.3308, 0.542, 0.9137], ["Al", 0.1078, 0.4502, 0.6685], ["O", 0.2742, 0.2275, 0.2835], ["O", 0.4578, 0.952, 0.9584], ["O", 0.4393, 0.9873, 0.2896], ["O", 0.8975, 0.2012, 0.1416], ["O", 0.6726, 0.3077, 0.125], ["O", 0.6184, 0.3191, 0.5605], ["O", 0.5752, 0.8384, 0.1204], ["Ga", 0.4164, 0.1512, 0.2626], ["O", 0.0152, 0.2119, 0.3884], ["Al", 0.9728, 0.7134, 0.4481], ["Al", 0.0453, 0.1121, 0.8201], ["Al", 0.0989, 0.6957, 0.2201], ["Ga", 0.2479, 0.4674, 0.4511], ["O", 0.7598, 0.2045, 0.3296], ["O", 0.1121, 0.7172, 0.8535], ["O", 0.6363, 0.1293, 0.7382], ["Al", 0.3762, 0.8704, 0.6263], ["Ga", 0.3922, 0.2415, 0.0003], ["O", 0.2448, 0.7441, 0.2766], ["Al", 0.2077, 0.7229, 0.4342], ["O", 0.7814, 0.4766, 0.6052], ["O", 0.4005, 0.3709, 0.1189], ["Al", 0.9151, 0.8793, 0.2524], ["O", 0.2827, 0.4846, 0.292], ["O", 0.2292, 0.9227, 0.6651], ["O", 0.1825, 0.9934, 0.3504], ["Al", 0.666, 0.4625, 0.5009], ["Ga", 0.0221, 0.4998, 0.1034], ["O", 0.7392, 0.6784, 0.0045], ["Al", 0.5805, 0.6771, 0.0771], ["O", 0.4549, 0.1347, 0.109], ["O", 0.1342, 0.3729, 0.5403], ["Ga", 0.6993, 0.1789, 0.5925], ["O", 0.7165, 0.8792, 0.8863], ["O", 0.226, 0.2733, 0.0229], ["Ga", 0.745, 0.1655, 0.0988], ["O", 0.9555, 0.6357, 0.1604], ["Ga", 0.4562, 0.9568, 0.1194], ["O", 0.0813, 0.4811, 0.9353], ["O", 0.3056, 0.8468, 0.4789], ["O", 0.3542, 0.1331, 0.877], ["Al", 0.0141, 0.6904, 0.725], ["O", 0.436, 0.6166, 0.1209], ["O", 0.6706, 0.0438, 0.1809], ["Ga", 0.4659, 0.1051, 0.76], ["Al", 0.1653, 0.9611, 0.2003], ["O", 0.0792, 0.6304, 0.3676], ["O", 0.6204, 0.6166, 0.5065], ["O", 0.4751, 0.7307, 0.3347], ["Ga", 0.3609, 0.6311, 0.2613], ["O", 0.4504, 0.3589, 0.901], ["O", 0.0305, 0.228, 0.9243], ["O", 0.7551, 0.9276, 0.6518], ["O", 0.5338, 0.7227, 0.9192], ["O", 0.1067, 0.1935, 0.6979], ["Ga", 0.0537, 0.2204, 0.0874]]}, "structure_after_r2scan": {"lattice_angstrom": [[11.213, 0.026, 0.28], [0.026, 11.573, 0.328], [0.28, 0.328, 11.357]], "sites_fractional": [["O", 0.001, 0.8354, 0.7341], ["O", 0.8998, 0.6851, 0.5869], ["O", 0.6694, 0.6858, 0.7404], ["O", 0.88, 0.0134, 0.3162], ["Al", 0.4014, 0.4352, 0.7779], ["O", 0.3919, 0.1663, 0.6272], ["Al", 0.9172, 0.1629, 0.2875], ["O", 0.0864, 0.1112, 0.2], ["Al", 0.8167, 0.6975, 0.1378], ["O", 0.412, 0.74, 0.7155], ["O", 0.1961, 0.1487, 0.498], ["O", 0.8743, 0.4733, 0.0357], ["Ga", 0.7135, 0.045, 0.3451], ["O", 0.8589, 0.7532, 0.3514], ["Al", 0.6591, 0.3186, 0.3029], ["O", 0.1172, 0.6018, 0.6298], ["Al", 0.6776, 0.7429, 0.8809], ["Al", 0.1455, 0.8568, 0.803], ["Al", 0.2774, 0.986, 0.9425], ["Al", 0.2476, 0.2447, 0.5993], ["Ga", 0.0217, 0.1785, 0.5528], ["Ga", 0.5312, 0.6543, 0.6557], ["Ga", 0.7383, 0.0328, 0.8298], ["Ga", 0.2582, 0.3644, 0.1722], ["O", 0.2662, 0.9722, 0.1012], ["Al", 0.4518, 0.5079, 0.0219], ["Ga", 0.9072, 0.9419, 0.6653], ["O", 0.0534, 0.8496, 0.2103], ["Al", 0.7892, 0.6134, 0.6712], ["O", 0.0856, 0.3685, 0.1656], ["O", 0.5254, 0.2305, 0.3466], ["Al", 0.4324, 0.868, 0.3897], ["O", 0.9919, 0.4029, 0.7353], ["O", 0.5947, 0.5026, 0.9623], ["Ga", 0.2046, 0.6075, 0.9292], ["O", 0.6505, 0.0774, 0.4988], ["Ga", 0.8387, 0.3539, 0.7065], ["Al", 0.6441, 0.9283, 0.5458], ["O", 0.4964, 0.8908, 0.5285], ["O", 0.734, 0.0867, 0.9806], ["O", 0.2768, 0.8388, 0.8901], ["O", 0.9002, 0.0554, 0.7822], ["Ga", 0.9292, 0.473, 0.8768], ["Ga", 0.7049, 0.9398, 0.0666], ["O", 0.4983, 0.4976, 0.6612], ["O", 0.3123, 0.5992, 0.4506], ["O", 0.8277, 0.8545, 0.134], ["O", 0.0797, 0.8031, 0.4805], ["O", 0.123, 0.9923, 0.8811], ["O", 0.7966, 0.3651, 0.8654], ["O", 0.8567, 0.2306, 0.6119], ["Al", 0.1597, 0.15, 0.347], ["Ga", 0.4793, 0.2497, 0.5051], ["O", 0.6404, 0.4377, 0.3858], ["O", 0.2444, 0.3882, 0.7409], ["O", 0.8889, 0.6076, 0.7935], ["O", 0.4518, 0.9458, 0.7368], ["O", 0.1676, 0.6076, 0.0901], ["O", 0.0009, 0.0185, 0.5519], ["Ga", 0.1505, 0.9414, 0.5145], ["O", 0.6834, 0.6648, 0.223], ["Ga", 0.7194, 0.4225, 0.0068], ["Al", 0.4341, 0.8352, 0.8586], ["Ga", 0.6568, 0.7235, 0.3689], ["O", 0.6801, 0.8839, 0.4001], ["Ga", 0.1596, 0.3303, 0.8786], ["O", 0.3534, 0.3463, 0.5118], ["O", 0.3512, 0.532, 0.898], ["Al", 0.1188, 0.4563, 0.6539], ["O", 0.2795, 0.2277, 0.2712], ["O", 0.4437, 0.955, 0.9547], ["O", 0.4306, 0.9904, 0.2866], ["O", 0.8983, 0.2083, 0.1364], ["O", 0.6757, 0.3216, 0.1395], ["O", 0.6082, 0.3062, 0.5767], ["O", 0.5698, 0.858, 0.1267], ["Ga", 0.4262, 0.1532, 0.2549], ["O", 0.0153, 0.2125, 0.3883], ["Al", 0.9674, 0.7053, 0.4469], ["Al", 0.0416, 0.1098, 0.8207], ["Al", 0.1069, 0.6957, 0.2131], ["Ga", 0.2582, 0.4522, 0.4341], ["O", 0.7695, 0.2113, 0.3356], ["O", 0.1186, 0.7004, 0.8345], ["O", 0.6287, 0.122, 0.748], ["Al", 0.3692, 0.8677, 0.6289], ["Ga", 0.392, 0.2391, 0.983], ["O", 0.2509, 0.7406, 0.269], ["Al", 0.205, 0.7141, 0.4315], ["O", 0.7593, 0.4726, 0.6273], ["O", 0.4041, 0.3741, 0.0872], ["Al", 0.9034, 0.8761, 0.2626], ["O", 0.2892, 0.4766, 0.2757], ["O", 0.2191, 0.9147, 0.6644], ["O", 0.1808, 0.996, 0.3558], ["Al", 0.6281, 0.4637, 0.5372], ["Ga", 0.0235, 0.5049, 0.1012], ["O", 0.7303, 0.6843, 0.0134], ["Al", 0.5807, 0.7065, 0.0966], ["O", 0.458, 0.1374, 0.0973], ["O", 0.1391, 0.3749, 0.5313], ["Ga", 0.7017, 0.1784, 0.6033], ["O", 0.7178, 0.8881, 0.9007], ["O", 0.2252, 0.2739, 0.0188], ["Ga", 0.7424, 0.1793, 0.1037], ["O", 0.9593, 0.6401, 0.1605], ["Ga", 0.4426, 0.967, 0.1148], ["O", 0.0916, 0.4729, 0.9288], ["O", 0.3021, 0.8313, 0.4809], ["O", 0.3275, 0.1258, 0.8756], ["Al", 0.014, 0.6842, 0.7124], ["O", 0.4555, 0.6126, 0.1329], ["O", 0.6716, 0.0558, 0.1922], ["Ga", 0.4537, 0.1019, 0.7651], ["Al", 0.1536, 0.9657, 0.2108], ["O", 0.0778, 0.6296, 0.3643], ["O", 0.6351, 0.6338, 0.5185], ["O", 0.4883, 0.7378, 0.3374], ["Ga", 0.374, 0.6293, 0.2806], ["O", 0.4569, 0.3123, 0.848], ["O", 0.0364, 0.2241, 0.9196], ["O", 0.7485, 0.9236, 0.6541], ["O", 0.5273, 0.7357, 0.9346], ["O", 0.1091, 0.192, 0.6957], ["Ga", 0.0591, 0.2272, 0.0837]]}, "run_times": ["r²SCAN and HSE06 on the channel's crystal in our DFT code (8 atoms): 279 s on 16 vCPUs (AMD EPYC).", "melt, quench and vibrations of the glass with PET-MAD, 6 runs (125 atoms): 2,563 to 3,198 s each on 4 vCPUs (AMD EPYC).", "r²SCAN relaxation of the glass in our DFT code, 6 runs (125 atoms): 83 to 258 s each on 16 vCPUs (AMD EPYC).", "levels of the glass in our DFT code, once with HSE06 and twice with dielectric-dependent PBE0, 6 runs (125 atoms): 264 to 330 s each on 16 vCPUs (AMD EPYC).", "melt and quench of the insulator on the channel with PET-MAD, 10 runs (270 atoms): 1,640 to 2,288 s each on 16 vCPUs (AMD EPYC).", "r²SCAN relaxation of the stack in our DFT code, 10 runs (270 atoms): 268 to 981 s each on 16 vCPUs (AMD EPYC, Intel Xeon)."]}